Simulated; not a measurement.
{"formula": "Cs2PtAs2S6", "space_group": "P-3", "property": "refractive index and optical absorption", "method": {"name": "r²SCAN+rVV10 by independent particles, moved to HSE06's gap, without excitons, local fields, phonons or spin–orbit coupling", "program": "dft", "known_error": "In our tests on 54 crystals with direct gaps over 1.2 eV, it missed the refractive index measured below the gap by 3% on average, while Abbe numbers were about a quarter too high, and absorption near the edge was often only half the measured."}, "notes": ["If p, d or f levels of Pt form a band edge, spin–orbit coupling mixes them, which can brighten a weak or forbidden transition, though not one that parity forbids.", "The onsets share the error of HSE06's gap. In our tests on nine compounds of Pd, Pt or Ir without moments, none an oxide, fluoride or chloride, HSE06 missed the measured gap by 0.3 eV on average, either way."], "caution": "The crystal's structure or ground state is in some doubt; see the notes after the results.", "values": {"refractive_index_at_long_wavelengths": 2.55, "electronic_permittivity": 6.53, "refractive_index_at_589_nm": 2.92, "refractive_index_at_589_nm_by_polarisation": {"across c": 3.09, "along c": 2.55}, "birefringence_at_long_wavelengths": 0.315, "birefringence_at_589_nm": 0.54, "abbe_number": null, "onset_of_direct_absorption_at_1_per_μm_eV": 2.21, "onset_above_band_gap_eV": 0.65, "onset_of_direct_absorption_at_10_per_μm_eV": 2.38, "direct_absorption_at_589_nm_per_μm": 0, "efficiency_of_an_ideal_solar_cell_0.5_μm_thick_by_direct_absorption_percent": 12.1}, "structure": {"cell": {"a": 6.574, "c": 7.727}, "sites": [["Cs", "2d", "1/3", "2/3", 0.4107], ["Pt", "1a", 0, 0, 0], ["As", "2d", "1/3", "2/3", 0.9558], ["S", "6g", 0.1285, 0.3265, 0.8066]], "relaxed_in": "r²SCAN+rVV10", "starting_structure": "a calculated one, made by putting other elements into a structure from the Materials Project or the Crystallography Open Database and relaxing it with the learned potential PET-OMat"}, "ground_state": {"method": "r²SCAN+rVV10", "program": "dft", "energy_above_hull_meV_per_atom": 17, "magnetic_order": "none"}, "notes_on_the_results": {"notes": ["Every transition is moved up by 0.73 eV, which makes the least direct gap 2.12 eV, as in HSE06. The band gap in HSE06 is 1.57 eV, and without phonons nothing is absorbed between the two.", "The transition across r²SCAN+rVV10's least direct gap, at M, is forbidden or nearly so: its Kane energy 2|p|²/m is under 0.01 eV. The first transition at that point whose mean Kane energy is 1 eV or more lies 2.35 eV higher.", "The polarisations' onsets lie close together: their spread, from where one reaches 1 per μm to where all do, is 0.08 eV.", "Up to 9 eV, the mean ε₂, smoothed by 0.1 eV, has peaks of 2.1 at 2.4 eV, 7.7 at 3.4 eV, 7.9 at 5.7 eV and 5.9 at 7.5 eV.", "The mean index rises by 0.0010 from 656 to 486 nm, for an Abbe number of 2008.4, which doesn't count, since the crystal absorbs at or near those wavelengths.", "Sunlight (AM1.5G) offers 26.7 mA/cm² above the band gap of 1.57 eV, of which a film 500 nm thick on a mirror, with no reflection at its front, absorbs 10.5 by direct transitions. With only the radiative loss of a perfect absorber with that gap, a film's efficiency would be 12.1%. With so indirect a gap a real film also absorbs with a phonon's help, as silicon does, and could be far more efficient.", "Spin–orbit coupling, which is left out, widens the band gap by 0.05 eV, but hardly changes the least direct one.", "The remaining notes are on the crystal's structure and ground state.", "At its size, the gap in r²SCAN+rVV10 is typically 20 to 40% too narrow, by our tests, and can be under half the real one."]}, "run_times": {"this_property": ["HSE06 single point (11 atoms, 4×4×4 k-mesh): 19 s on 16 vCPUs (Intel Xeon).", "r²SCAN+rVV10 single point with independent-particle optics (11 atoms, 135 k-points, 109 bands, k·p interpolation between the k-points): 67 s on 4 vCPUs (Intel Xeon).", "r²SCAN+rVV10 single point with independent-particle optics (11 atoms, 135 k-points, 1 k-point for the optics, 23 empty bands): 28 s on 4 vCPUs (Intel Xeon).", "Together these used 11 vCPU-minutes."]}}